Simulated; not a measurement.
{"formula": "Rb4CaBr6", "space_group": "R-3c", "property": "large polarons", "method": {"name": "r²SCAN+rVV10, by Fröhlich's model and Feynman's solution of it, from the band masses, the Born charges and the vibrations at Γ, with the response to a field in r²SCAN", "program": "dft", "known_error": "In our tests on six simple semiconductors and halides, the electrons' coupling lay within 20% of the value that follows from measurements in five (listed by Devreese, arXiv:cond-mat/0004497) and was half of it in CuCl (whose measured phonon we took from memory), and holes, edges of d or f bands and compounds of Pb, Bi or Po weren't tested."}, "notes": ["Spin–orbit coupling is left out. Where an edge is made of the levels of Br, other than s levels, it can change that carrier's mass severalfold, and the other values change with the mass.", "Masses are in electron masses, at the polar phonons' energy from each band edge, and α is the Fröhlich coupling. The model leaves out short-range forces, which can trap a carrier whatever its α.", "Here k is in the reciprocal vectors of the cell that is given.", "The remaining notes are on the crystal's structure and ground state.", "The gap of a halide in r²SCAN+rVV10 is typically 25 to 35% too narrow, by our tests."], "structure": {"cell": {"a": 13.056, "c": 16.322}, "sites": [["Rb", "6a", 0, 0, 0.25], ["Rb", "18e", 0.3762, 0, 0.25], ["Ca", "6b", 0, 0, 0], ["Br", "36f", 0.0306, 0.1936, 0.3975]], "relaxed_in": "r²SCAN+rVV10", "starting_structure": "a calculated one from the Materials Cloud three-dimensional crystals database, as copied in the data set Massive Atomic Diversity"}, "values": {"electron_frohlich_coupling": 3.36, "electron_polaron_binding_meV": 61, "electron_polaron_mass_m_e": 0.78, "hole_frohlich_coupling": null, "hole_polaron_binding_meV": null, "hole_polaron_mass_m_e": null, "mean_longitudinal_polar_phonon_meV": 17}, "ground_state": {"method": "r²SCAN+rVV10", "program": "dft", "energy_above_hull_meV_per_atom": 0, "magnetic_order": "none"}, "notes_on_the_results": {"notes": ["ε∞ is 2.65 and ε₀ is 5.38, and 1/ε∞ − 1/ε₀, as a mean over directions, is 0.192. The longitudinal polar modes that screen most lie between 11 and 28 meV.", "Electrons, at Γ: the conductivity mass is 0.37, and α uses ⟨√m⟩² = 0.37. Summed over the polar modes, α is 3.36, and with a mean phonon of 17 meV the length √(ħ/2mω) is 24.4 Å. The polaron is bound by 60.6 meV, and its mass is 0.78.", "Holes, at a point near k = (0.25, 0.25, 0): the conductivity mass is 9.1, and α uses ⟨√m⟩² = 11, over 2 bands. Summed over the polar modes, α is 18.46, and with a mean phonon of 17 meV the length √(ħ/2mω) is 4.4 Å. The polaron is bound by 671 meV, and its mass is 25000. With the band's anisotropy, the coupling adds to the polaron's mass, to first order, as α = 23.52 would in a round band. The bands' mixing, which is left out, would make the polaron heavier. By direction and band, the masses run from about 2.4 to 130 or more, so one mass stands for them only roughly. The polaron's binding and mass are unsure, since so strongly coupled a carrier may well trap itself and hop, which a large polaron's model doesn't describe. None of these numbers for the holes counts as a value, since in some directions their band turns back short of the energy at which its mass is fitted, so that the fitted masses jump from one direction to the next.", "Each band within 0.12 eV of an edge is calculated out to 0.4 Å⁻¹ from it, and interpolated smoothly between the calculated directions. The conductivity mass is from the carriers' mean squared speed in those bands, by Boltzmann's weights. Their kT is set to two fifths of the phonons' energy, so that a parabolic band's current would be carried at that energy.", "For the coupling and the range of masses, a band is taken as a parabola in each direction, which understates α and the polaron's mass where it flattens further out. Where it doesn't reach the phonons' energy, the parabola is fitted where it comes nearest to that, and is rough. In the coupling, a split-off band counts by its Boltzmann factor at 300 K, or is left out if it's over 0.04 eV away and flat in some direction. A polaron's mass is the conductivity mass times the factor that Feynman's whole solution gives for the ellipsoid that best fits its band."]}, "run_times": {"this_property": ["r²SCAN+rVV10 finite-difference Γ-point phonons with their ground state (22 atoms, 3×3×3 k-mesh): 98 s on 16 vCPUs (AMD EPYC).", "r²SCAN DFPT permittivity and Born charges with their ground state (22 atoms, 3×3×3 k-mesh, further k-points of its own for the field's response): 18 s on 16 vCPUs (AMD EPYC).", "r²SCAN+rVV10 single point with band energies, 3 runs (22 atoms, 3×3×3 k-mesh): from 12 s (bands at 15 k-points) to 34 s (bands at 196 k-points) on 16 vCPUs (AMD EPYC), summing to 67 s.", "Together these used 49 vCPU-minutes."]}}